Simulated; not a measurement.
{"formula": "Ti3Cu4Ga2", "space_group": "C2/m", "property": "orbital make-up of the electronic states", "method": {"name": "r²SCAN, with Löwdin's projections of the states", "program": "our DFT code", "known_error": "In our tests on 61 crystals, our DFT code and VASP agreed within 0.05 eV on a centre and 1 point on a share nine times in ten, but another choice of orbitals often changes a share by 10 to 60% of itself, and typically moves a centre by 0.1 eV, or by 0.3 for an early metal's d and 0.7 for a metal's p."}, "notes": ["Our DFT code projects the states on free atoms' orbitals, made orthogonal by Löwdin's method, and our own script averages over energy, so counts and shares are approximate.", "A shell's centre is the mean energy of the middle 80% of its filled states, over all its element's atoms, and its marks are the means around their 10% and 90% points. Its count includes its share of the bonds, so a formally empty shell has one too.", "Energies are from the Fermi level, and states are counted down to −12 eV, or −17 for Ti 3d, Ga 4s and Ga 4p. A shell may have gaps between its marks, so its centre is a mean and needn't be a level. Weight in a distant band can pull a mark far out, and the centre too.", "Densities of states are of both spins, and are converged to about 5%, except beside narrow peaks and in dips. Those at the Fermi level are averaged over about 0.1 eV, so beside a steep edge they take in its tail.", "The rest of the states lies in shells that aren't named, such as most elements' outer s, or in no orbital, as between the atoms. Most metals' empty p shells aren't projected on, so their neighbours' counts and shares take in part of that weight.", "The remaining notes are on the crystal's structure and ground state.", "r²SCAN can give a metal moments that are too large, or that the real one lacks, and can choose the wrong order."], "structure": {"cell": {"a": 9.095, "b": 4.205, "c": 7.788, "beta": 122.95}, "sites": [["Ti", "2a", 0, 0, 0], ["Ti", "4i", 0.3304, 0, 0.3259], ["Cu", "4i", 0.055, 0, 0.3899], ["Cu", "4i", 0.2773, 0, 0.9441], ["Ga", "4i", 0.3902, 0, 0.722]], "relaxed_in": "r²SCAN", "starting_structure": "a calculated one from the Alexandria database"}, "values": {"filled_shells": {"Ti 3d": {"electrons_per_atom": 2.9, "centre_eV": -1.79, "lower_mark_eV": -4.8, "upper_mark_eV": -0.3}, "Cu 3d": {"electrons_per_atom": 9.7, "centre_eV": -3.52, "lower_mark_eV": -4.4, "upper_mark_eV": -2.5}, "Ga 4s": {"electrons_per_atom": 1.3, "centre_eV": -7.06, "lower_mark_eV": -9.1, "upper_mark_eV": -2.4}, "Ga 4p": {"electrons_per_atom": 2.9, "centre_eV": -3.13, "lower_mark_eV": -6.1, "upper_mark_eV": -0.7}}, "states_at_the_fermi_level_per_eV_per_atom": 0.5, "mean_states_per_eV_per_atom_in_ranges_from_the_fermi_level": {"−1.5 to 0 eV": 0.65, "−0.3 to 0 eV": 0.55, "0 to 0.3 eV": 0.53, "0 to 1.5 eV": 0.81}, "shares_at_the_fermi_level_percent": {"Ti 3d": 57, "Ga 4p": 16, "Cu 3d": 12, "Ga 4s": 1, "the rest": 14}, "states_at_the_fermi_level_per_eV_per_atom_of_its_element": {"Ti 3d": 0.85, "Cu 3d": 0.13, "Ga 4s": 0.027, "Ga 4p": 0.36}}, "ground_state": {"method": "r²SCAN", "program": "our DFT code", "energy_above_hull_meV_per_atom": 32, "magnetic_order": "antiferromagnetic"}, "notes_on_the_results": {"notes": ["Within 1.5 eV of the Fermi level the density of states, per eV and atom and averaged over about 0.1 eV, is highest (1.05) at +1.15 eV. Within 1.5 eV of the Fermi level it is lowest (0.49) at −0.05 eV.", "The remaining notes are on the crystal's structure and ground state.", "Against the structure on which the magnetic orders were first compared, the lowest one's relaxation shifts atoms by up to 0.05 Å."]}, "run_times": {"this_property": ["Our DFT code, r²SCAN single point with density of states (9 atoms, 10×10×10 k-mesh, 18×18×18 k-mesh for the density of states, spin-polarised): 5.6 min on 16 vCPUs (AMD EPYC)."]}}